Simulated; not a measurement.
{"formula": "BaSb2O6", "space_group": "P-31m", "property": "point defect", "of": {"defect": "Cl on O's site"}, "method": {"name": "HSE06 supercell at one k-point, with the atoms held where r²SCAN left them after a search in PBEsol, and corrected for its size", "program": "VASP 6.6.1, with our DFT code for the band gap and the permittivities, and pydefect 0.10.1 for the correction", "known_error": "Twenty donors' levels were 0.13 eV from measured ones on average, but the eight deeper than 0.1 eV were 0.3 off and the worst 1.2."}, "notes": ["Charges from +1 to −1 were calculated, in a supercell of 72 atoms whose images lie 10.6 Å apart. There, at one mean-value k-point, away from Γ, VASP relaxed eleven defect structures with PBEsol, and then, with r²SCAN, the best at each charge that the defect held. A relaxation stops, often at its first step in the second functional, once it is predicted to gain under 4 meV more in the first or 8 meV in the second, and that gain is counted. One that runs out of steps may have up to 50 meV left. The size correction (after Kumagai and Oba) uses a static permittivity of 7.7 to 10.1 by axis.", "VASP then ran HSE06 on three of the defect's structures and on the perfect cell, with the atoms held. Those are the states that were stable in r²SCAN or might become so, and the hybrid hasn't tested any other charge. The valence-band top is the perfect cell's highest level, moved by r²SCAN's step from its k-point to the true top, and the gap of 4.8 eV is HSE06's by our DFT code. These values leave out spin–orbit coupling, which hardly changes the ground state's gap.", "Only the nearest neighbours are listed, so longer bonds may be left out.", "The remaining notes are on the crystal's structure and ground state.", "The gap in r²SCAN is typically 20 to 30% too narrow, by our tests."], "caution": "Some of these results are doubtful; see the notes after them.", "values": {"host_band_gap_eV": 4.83, "stable_charges": null, "transition_levels": [{"charges": "+1/-1", "above_valence_band_eV": null, "below_conduction_band_eV": null}]}, "structure": {"cell": {"a": 5.323, "c": 5.808}, "sites": [["Ba", "1a", 0, 0, 0], ["Sb", "2d", "1/3", "2/3", 0.5], ["O", "6k", 0.3851, 0, 0.6928]], "relaxed_in": "r²SCAN", "starting_structure": "a measured one from the Crystallography Open Database"}, "ground_state": {"method": "r²SCAN", "program": "our DFT code", "energy_above_hull_meV_per_atom": 0, "magnetic_order": "none"}, "notes_on_the_results": {"notes": ["As the Fermi level rises through the gap, the defect's charge seems to go from +1 to −1. (+1/−1) isn't settled: at a charge of 0, the study in r²SCAN, with self-interaction taken out, traps its electron, and the hybrid binds it less than that study does, and by under 0.6 eV if at all, on a structure from that study. Whatever that state's energy, the charges +1 and −1 cross 4.28 eV above the valence-band top and 0.54 eV below the conduction-band bottom, so the donor level is at least that deep. The charge of −1 may not be stable at all, since the state at a charge of 0 may lie lower.", "Counting from the valence-band top, the study from r²SCAN's energies, in the same gap, has (+1/0) at 3.59 eV; (0/−1) unsettled at 4.81 eV. That study's energy at a charge of 0 isn't plain r²SCAN's, whose self-interaction tends to spread a carrier. The trapped electron's energy is taken from its orbital, as calculated in the same structure without that carrier. Not all of that study's levels are settled.", "At a charge of +1, it has 2 Sb at 2.57 Å, 5 O at 2.93 to 3.07 Å and 2 Ba at 2.97 to 3.39 Å, where O had 2 Sb at 2.00 Å, 5 O at 2.55 to 2.86 Å and 1 Ba at 2.72 Å, and lies 0.7 Å off the site. At a charge of −1, it has 2 Sb at 2.58 to 3.20 Å, 4 O at 2.69 to 2.95 Å and 2 Ba at 2.97 to 3.27 Å, where O had 2 Sb at 2.00 Å, 1 Ba at 2.72 Å and 2 O at 2.86 Å, and lies 1.5 Å off the site.", "With self-interaction taken out, the study in r²SCAN traps an electron 1.24 eV from the conduction-band bottom, at a charge of 0. Methods can differ by half an eV or more on such a carrier, even on one structure.", "These further numbers aren't settled. A state at a charge of 0 isn't counted, since a carrier is bound less than in r²SCAN with its self-interaction taken out. If it is counted, then by HSE06's own states, at +1, 0 and −1, the metastable (+1/0) lies 0.48 eV below the conduction-band bottom.", "HSE06 often makes so wide a gap too narrow, by a few tenths of an eV or, in the widest, by over 2 eV, so levels may lie further from one edge or both than is given, and one just inside the true gap may be missed.", "The remaining notes are on the crystal's structure and ground state.", "Learned potentials relaxed some other structures of this formula and put them higher, and DFT didn't calculate them, so one may still be lower."]}, "run_times": {"this_property": ["Our DFT code, r²SCAN single point (9 atoms, 81 k-points): 6 s on 4 vCPUs (AMD EPYC).", "Our DFT code, HSE06 single point with band energies (9 atoms, 4×4×4 k-mesh, bands at 2 k-points): 26 s on 16 vCPUs (AMD EPYC).", "Our DFT code, r²SCAN single point with band energies (9 atoms, 180 k-points, bands at 4 k-points): 10 s on 4 vCPUs (AMD EPYC).", "Our DFT code, r²SCAN DFPT Γ-point phonons, permittivity and Born charges with their ground state (9 atoms, 81 k-points, further k-points of its own for the field's response): 18 s on 16 vCPUs (AMD EPYC).", "pydefect, finite-size charge corrections, 15 runs: 2 to 4 s each on 4 vCPUs (AMD EPYC), summing to 50 s.", "Its runs, timed or not, include those on the perfect crystal, and the semilocal search for the defect's structures."]}}